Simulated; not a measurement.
{"formula": "CaMg9Au2", "space_group": "I4_1/amd", "property": "Bader charges", "method": {"name": "r²SCAN, with Bader's analysis of the density", "program": "our DFT code", "known_error": "In our tests on over 100 crystals, our DFT code's and VASP's mean charges of an element differed by 0.01 e in the median, and by about 0.3 e at most, in perchlorates, where our DFT code's match a calculation with all the electrons."}, "notes": ["A Bader charge is not an oxidation state: in a salt it's usually smaller, and in an alloy it also counts how the atoms share the space.", "Our own script averages the atoms' charges, and gives any maximum of the density on a bond between two like atoms of a non-metal or metalloid to those atoms.", "Electrons between the atoms, as in an electride, count as an atom's unless the density has a maximum there.", "The values leave out spin–orbit coupling."], "caution": "Some of these results are doubtful; see the notes after them.", "values": {"mean_charges_e": {"Ca": 1.35, "Mg": null, "Au": -4.46}, "mean_basin_volumes_Å3": {"Ca": 18.3, "Mg": 12.7, "Au": 59.1}, "electrons_outside_the_atoms_per_formula_unit": null}, "structure": {"origin_choice": 2, "cell": {"a": 11.881, "c": 7.577}, "sites": [["Ca", "4a", 0, 0.75, 0.125], ["Mg", "4b", 0, 0.25, 0.375], ["Mg", "32i", 0.1228, 0.0514, 0.1888], ["Au", "8d", 0, 0, 0.5]], "relaxed_in": "r²SCAN", "starting_structure": "a calculated one from the Alexandria database"}, "ground_state": {"method": "r²SCAN", "program": "our DFT code", "energy_above_hull_meV_per_atom": 40, "magnetic_order": "none"}, "notes_on_the_results": {"notes": ["The density has maxima away from the nuclei, whose 1.59 electrons per formula unit belong to no atom.", "Some are so faint that a small change of the density could remove them. Mg has +1.02 e with them and about +0.84 without, so its charge is not settled.", "The basins leave out 6% of the cell, where the density is under 0.001 electrons per bohr³ or belongs to no atom."]}, "run_times": {"this_property": ["Our DFT code, r²SCAN single point with Bader charges (24 atoms, 180 k-points): 48 s on 16 vCPUs (Intel Xeon)."]}}